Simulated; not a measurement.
{"formula": "CaPd6As4", "space_group": "P-6m2", "property": "relaxed structure and formation energy", "method": {"name": "r²SCAN", "program": "dft", "known_error": "On compounds other than oxides and halides in our tests, it missed measured formation enthalpies by 0.06 eV per atom and volumes by 1.6% on average. Its competing phases and elements may have used any of our builds. Put on one zero, their energies agreed within 0.13 meV per atom in nine of ten, but about one magnetic run in fifty ended in another state."}, "notes": ["A learned potential took the relaxation's first steps, and DFT finished it. No distortion of lower symmetry was looked for, except any that an order of spins or orbitals brings, so the crystal may be unstable against one.", "The hull is built from a list of measured and predicted phases of these elements, in the same method. Most of those were relaxed by a learned potential and then loosely by DFT, which in a few left the potential's cell as it was.", "In our tests the cohesive energies of 22 transition metals missed by 0.4 eV per atom on average, and a compound carries its elements' errors in proportion.", "The states at the Fermi level are averaged over about 0.1 eV.", "A label such as Pd1 counts that element's sites, in the structure's order.", "The formation energy is relative to fcc Ca, fcc Pd (ferromagnetic in r²SCAN, unlike the real metal; the moments lower that metal by about 10 meV per Pd atom) and black As (not its usual form).", "Our list of phases has no other structure of this formula, so none was compared."], "structure": {"cell": {"a": 7.396, "c": 3.925}, "sites": [["Ca", "1a", 0, 0, 0], ["Pd", "3j", 0.537, 0.463, 0], ["Pd", "3k", 0.1981, 0.8019, 0.5], ["As", "1c", "1/3", "2/3", 0], ["As", "3k", 0.8149, 0.1851, 0.5]], "relaxed_in": "r²SCAN", "before_relaxation": {"source": "a calculated one from the Alexandria database", "space_group": "P-6m2", "cell": {"a": 7.428, "c": 3.987}, "sites": [["Ca", "1a", 0, 0, 0], ["Pd", "3j", 0.5358, 0.4642, 0], ["Pd", "3k", 0.1981, 0.8019, 0.5], ["As", "1c", "1/3", "2/3", 0], ["As", "3k", 0.813, 0.187, 0.5]]}}, "values": {"formation_energy_eV_per_atom": -0.559, "energy_above_hull_meV_per_atom": 31, "cohesive_energy_eV_per_atom": 4.03, "band_gap_eV": 0.0, "states_at_fermi_level_per_eV_per_atom": 0.53, "unenhanced_sommerfeld_coefficient_mJ_per_K2_per_mol_of_atoms": 1.24, "density_g_per_cm3": 8.74, "volume_Å3_per_atom": 16.9, "magnetic_order": "none", "dimensions_of_bonding": 3, "is_polar": false, "nearest_neighbours_Å": {"Pd–As": 2.46, "Ca–As": 3.08}, "neighbours": {"Ca": "6 As at 3.08 Å [CaAs₆ trigonal prism]", "Pd1": "5 As (1 at 2.61 and 4 at 2.66 Å) and 6 Pd (2 at 2.88 and 4 at 3.02 Å)", "Pd2": "4 As (2 at 2.46 and 2 at 2.62 Å) and 6 Pd (2 at 3.00 and 4 at 3.02 Å) [PdAs₄ tetrahedron, angles 97 to 113°]", "As1": "9 Pd (3 at 2.61 and 6 at 2.62 Å)", "As2": "6 Pd (2 at 2.46 and 4 at 2.66 Å) and 2 Ca at 3.08 Å"}, "shortest_distances_of_other_pairs_Å": {"Ca–Pd": 3.21, "Ca–Ca": 3.93}, "lowest_mixture_of_other_formulas": [{"formula": "CaPd3As2", "space_group": "C2/m", "share_of_atoms": 0.545, "formation_energy_eV_per_atom": -0.775, "structure_is_from": "Alexandria"}, {"formula": "Pd7As3", "space_group": "R-3", "share_of_atoms": 0.331, "formation_energy_eV_per_atom": -0.376, "structure_is_by_analogy": true}, {"formula": "PdAs2", "space_group": "Pa-3", "share_of_atoms": 0.124, "formation_energy_eV_per_atom": -0.345, "structure_is_from": "the Materials Project"}], "energy_above_that_mixture_meV_per_atom": 31}, "notes_on_the_results": {"notes": ["Through its 6 As, Ca shares faces with 2 Ca, edges with 12 Pd, and corners with 12 Pd. Through its 5 As, Pd1 shares edges with 2 Ca and 8 Pd, and corners with 4 Ca and 12 Pd (Pd–As–Pd 120 to 133°). Through its 4 As, Pd2 shares edges with 2 Ca and 6 Pd, and corners with 14 Pd (Pd–As–Pd 97 to 141°).", "The relaxed crystal is itself among the listed phases, one from Alexandria.", "No lower state came from starting with parallel spins."]}, "run_times": {"relaxation_and_ground_state": ["The learned potential PET-MAD, first guess at the structure, which DFT may not use (11 atoms): 11 s on 4 vCPUs (AMD EPYC).", "r²SCAN single point, 5 runs (11 atoms): from 10 s (225 k-points, light settings) to 30 s (637 k-points) on 4 vCPUs (AMD EPYC), summing to 1.8 min.", "r²SCAN relaxation (11 atoms, 250 k-points, 5 steps): 10 s on 16 vCPUs (AMD EPYC).", "r²SCAN single point with band energies (11 atoms, 270 k-points, bands at 128 k-points): 17 s on 16 vCPUs (AMD EPYC).", "Together these used 15 vCPU-minutes."]}}